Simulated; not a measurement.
{"formula": "Rb5Np2F12", "space_group": "C2/m", "property": "magnetic ground state among collinear orders", "method": {"name": "r²SCAN", "program": "dft", "known_error": "On compounds of Ce, Yb and the actinides in our tests, it told rightly whether a magnet has a net moment or is an antiferromagnet in 29 of 41, and gave moments to 30 of 43 that have no magnetic order."}, "notes": ["The moments are spins alone, and a site's is that within a sphere whose radius is about 0.4 of its atom's shortest bond.", "The values with spin–orbit coupling rest on a further run, with no atom moved and the spins started along c. All the others leave it out. A small change in an actinide's spin doesn't show that the coupling matters little.", "The polarisation is averaged over about 0.1 eV.", "A partly filled 5f shell has several states in r²SCAN, and a calculation can end in one that is up to 0.1 eV per atom above the lowest, with another gap and another ranking of the magnetic orders.", "The moments on neptunium are the spins alone, without the orbital moment, which opposes the spin and is usually as large or larger. The real moments on neptunium, and their order, may be quite different, or they may vanish.", "The ground state's two gaps alone don't show whether spin–orbit coupling has inverted the bands.", "r²SCAN can give a metal moments that are too large, or that the real one lacks, and can choose the wrong order."], "caution": "Some of these results are doubtful; see the notes after them.", "values": {"magnetic_order": "ferromagnetic", "kind_of_order_is_decided_in_this_method": false, "net_moment_μB_per_formula_unit": 7.0, "magnetisation_T": 0.21, "site_moments_μB": {"Np": 3.03}, "spin_polarisation_at_fermi_level_percent": 100, "whole_band_gap_of_the_insulating_spin_eV": 6.6, "with_spin_orbit": {"sizes_of_spin_moments_μB": {"Np": 2.9}, "net_spin_moment_μB_per_formula_unit": 6.74}, "without_it_on_the_same_k_points": {"sizes_of_spin_moments_μB": {"Np": 3.03}, "net_spin_moment_μB_per_formula_unit": 7.0}, "list_of_orders": [{"order": "spins opposed in none of the Np–Np pairs at 4.04 Å, all at 4.13 Å, all at 6.81 Å and half at 7.00 Å", "energy_meV_per_magnetic_atom": -14.0}, {"order": "spins opposed in none of the Np–Np pairs at 4.04 Å, all at 4.13 Å, none at 6.81 Å and half at 7.00 Å", "energy_meV_per_magnetic_atom": -14.0}, {"order": "spins opposed in all of the Np–Np pairs at 4.04 Å, none at 4.13 Å, none at 6.81 Å and half at 7.00 Å", "energy_meV_per_magnetic_atom": -11.0}, {"order": "spins opposed in all of the Np–Np pairs at 4.04 Å, none at 4.13 Å, all at 6.81 Å and half at 7.00 Å", "energy_meV_per_magnetic_atom": -11.0}, {"order": "parallel spins", "energy_meV_per_magnetic_atom": 0}]}, "structure": {"cell": {"a": 14.01, "b": 8.172, "c": 6.812, "beta": 98.13}, "sites": [["Rb", "2a", 0, 0, 0], ["Rb", "4i", 0.2388, 0, 0.4912], ["Rb", "4i", 0.3614, 0, 0.9871], ["Np", "4h", 0, 0.2531, 0.5], ["F", "4i", 0.0649, 0, 0.6442], ["F", "4i", 0.4751, 0, 0.6772], ["F", "8j", 0.103, 0.2072, 0.2721], ["F", "8j", 0.1435, 0.2993, 0.6938]], "relaxed_in": "r²SCAN", "starting_structure": "a calculated one from the Alexandria database"}, "ground_state": {"method": "r²SCAN", "program": "dft", "energy_above_hull_meV_per_atom": 37}, "notes_on_the_results": {"notes": ["By their coarse meshes of k-points, the list's energies can be several meV off.", "The magnetic order is undecided, since the lowest states are too close to rank with confidence. One of them has opposed spins and no net moment, and the values are for another.", "This is the lowest state found from 12 collinear starts. The list's distances and energies, per Np, are from rougher runs with fewer k-points, on the structure to which parallel spins first relaxed. With the two compared states relaxed and with the full k-points, the best other state (spins opposed in none of the pairs at 4.04 Å, all at 4.13 Å, none at 6.81 Å and half at 7.00 Å) lies 1.3 meV per Np higher. The list leaves out further states, from 0.0 up.", "Parallel spins gain 17.8 meV per Np by a distortion that changes the crystal's symmetry, to which an opposed order led, and the comparison allows for that. Much of that gain may come from another filling of the f orbitals, and not from the atoms' moves.", "A distortion to a lower symmetry shifts atoms by up to 0.02 Å, which is averaged out in the structure that is given.", "It is a half-metal, with its gap in the minority spin. r²SCAN puts the filled 5f levels of neptunium too high and the empty ones too low, which can close a gap, and then makes its magnetic order and spin polarisation unreliable. Such salts are usually insulators, so the real crystal may well have a gap."]}}